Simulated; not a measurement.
{"formula": "RhSb2", "space_group": "P2_1/c", "property": "spin–orbit splittings at the band edges", "method": {"name": "r²SCAN with spin–orbit coupling", "program": "dft", "known_error": "In our tests on 11 semiconductors with no atom heavier than tellurium, r²SCAN's split-off energies were typically 5% under the measured ones (in Carrier and Wei, arXiv:cond-mat/0403409), while its gaps are usually too narrow, and its spin splittings have had only one test against measurement (Sakano et al., arXiv:1205.3005)."}, "notes": ["The bands, and so the gap, were made self-consistent with spin–orbit coupling, with no atom moved.", "The crystal has an inversion, which with time reversal keeps every level twofold, so no band's spins are split.", "Coordinates of k are in the reciprocal axes of the conventional cell."], "caution": "The crystal's structure or ground state is in some doubt; see the notes after the results.", "values": {"r²SCAN_gap_without_the_coupling_eV": 0.06, "r²SCAN_gap_with_the_coupling_eV": 0.07, "valence_top_at": "near k = (0.2, 0, 0.3)", "conduction_bottom_at": "zone-boundary point k = (0.5, 0.5, −0.5)", "valence_spin_splitting_meV": 0, "valence_spin_splitting_coefficient_α_eV_Å": 0, "conduction_spin_splitting_meV": 0, "conduction_spin_splitting_coefficient_α_eV_Å": 0}, "structure": {"cell": {"a": 6.661, "b": 6.606, "c": 6.738, "beta": 116.21}, "sites": [["Rh", "4e", 0.2288, -0.0001, 0.2133], ["Sb", "4e", 0.1552, 0.1378, 0.8252], ["Sb", "4e", 0.349, 0.6357, 0.1274]], "relaxed_in": "r²SCAN", "starting_structure": "a measured one from the Crystallography Open Database"}, "ground_state": {"method": "r²SCAN", "program": "dft", "energy_above_hull_meV_per_atom": 0, "magnetic_order": "none"}, "notes_on_the_results": {"notes": ["Without the coupling, neither edge is a threefold level that lies clear of the other bands, so no split-off energy is given.", "The remaining notes are on the crystal's structure and ground state.", "In r²SCAN, a gap as narrow as this crystal's is often half the real one, or less."]}, "run_times": {"this_property": ["r²SCAN+SOC single point with band energies (12 atoms, 60 k-points, with a search for the band edges over many further k-points): 26 s on 16 vCPUs (AMD EPYC)."]}}